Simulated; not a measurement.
{"series": "Ru through openings in monolayer GaS", "what_changes": "the opening", "about": "These values are gathered from the members' own records, and the series may have further members that aren't given here. A pair of members is compared in the methods that have both. The methods disagree on it if two put it in opposite orders, each by more than any stated margin, and it's otherwise too close to tell if one is within that margin. Signs are counted likewise. A percentage is null where the mean size is within the margin. Agreement between methods doesn't show that they're right.", "quantities": [{"quantity": "the barrier for one neutral atom to pass through, from where it lands on the upper face (0 where it falls into the opening; a low one can hide a deep trap, as it leaves out the energy to get away), in eV", "methods_and_checks": ["Plane-wave PAW DFT in our DFT code, on a neutral, free-standing sheet. r²SCAN+rVV10 (in TaS₂ and NbS₂, rev-vdW-DF2) relaxed the minima and paths, which the learned potential PET-MAD-S 1.6 proposed, and the other functionals are single points at its structures. The barriers are unchecked, as we found no measured one for a metal's passage through a known opening. Against related measurements, mostly on supported sheets or bulk crystals, r²SCAN+rVV10 missed two of our marks. Taking a top under the free atom's energy plus 0.3 eV as passable, it gave 4 of 5 reported outcomes (3 of them inferred with DFT's help), but not the only one that was blocked, Au at bilayer silica. For K on graphene it gave a binding 46% (0.46 eV) stronger, and a height just over 7% lower, than those on graphite, against marks of 25% and 7%. It met our marks on 6 bond lengths in graphene's holes (1.2% off on average; 4 are EXAFS fits of N-doped carbon powders) and on adatoms' sites and magnetism (5 of 6 right, but not Co's site). The search can miss a lower path or minimum. A second one, with other random starts and twice the effort, moved 5 of 58 random cases' barriers by over 0.1 eV: one down by 0.4 eV (53%), and four up by 8 to 14%. Another learned potential led DFT to a barrier over 0.1 eV lower in 2 of 27 (by 4 to 5%), and to such a deeper minimum in 1 of 28 (by 7% of its binding). Cells about twice as large moved 10 barriers by 0.05 eV on average (1.5% of their mean, but 45% of the smallest), and their binding energies by up to 7%, though the cases that depend most on the k-mesh weren't among them. In 4 cases VASP, on the same structures, differed by up to 0.02 eV in the barrier (at most 8%) and up to 0.13 eV in the binding energy (29% of that one)."], "members": [{"member": "no defect", "note": "A trap lies on the path, out of which the atom has to climb about 2.3 eV in r²SCAN+rVV10, more than the barrier from above. The highest hop stays outside the sheet, on one face, so the crossing itself is easier than the barrier.", "r²SCAN+rVV10": 0.04, "HSE06+rVV10": 0.03, "rev-vdW-DF2": 0.12, "RPBE": 0.1}, {"member": "one S vacancy in the upper face", "note": "A trap lies on the path, out of which the atom has to climb about 5.3 eV in r²SCAN+rVV10, more than the barrier from above. On the way from below the atom meets a trap, out of which it has to climb about 2.3 eV in r²SCAN+rVV10, more than the barrier from that side. The highest hop stays outside the sheet, on one face, so the crossing itself is easier than the barrier. In r²SCAN+rVV10 the opening holds the atom 5.4 eV more tightly than the perfect sheet does, so getting away costs more than passing.", "r²SCAN+rVV10": 2.96, "HSE06+rVV10": 2.89, "rev-vdW-DF2": 2.5, "RPBE": 2.42}], "agreement": {"margin": 0.1, "all methods": {"on_each_member's_sign": {"agree": 1, "disagree": 0, "too_close_to_tell": 1}, "on_each_pair's_order": {"agree": 1, "disagree": 0}}, "HSE06+rVV10 against r²SCAN+rVV10": {"on_each_member's_sign": {"agree": 1, "disagree": 0, "too_close_to_tell": 1}, "on_each_pair's_order": {"agree": 1, "disagree": 0}, "mean_difference": -0.04, "mean_absolute_difference_as_percent_of_the_mean_size": 2.7, "mean_absolute_difference_in_changes_between_members_as_percent_of_their_mean_size": 2.1}, "rev-vdW-DF2 against r²SCAN+rVV10": {"on_each_member's_sign": {"agree": 1, "disagree": 0, "too_close_to_tell": 1}, "on_each_pair's_order": {"agree": 1, "disagree": 0}, "mean_difference": -0.19, "mean_absolute_difference_as_percent_of_the_mean_size": 18.0, "mean_absolute_difference_in_changes_between_members_as_percent_of_their_mean_size": 18.5}, "RPBE against r²SCAN+rVV10": {"on_each_member's_sign": {"agree": 1, "disagree": 0, "too_close_to_tell": 1}, "on_each_pair's_order": {"agree": 1, "disagree": 0}, "mean_difference": -0.24, "mean_absolute_difference_as_percent_of_the_mean_size": 20.0, "mean_absolute_difference_in_changes_between_members_as_percent_of_their_mean_size": 20.5}}}, {"quantity": "the atom's binding energy in the deepest minimum that was found at the opening with the sheet's atoms in their places, from the free atom (positive where it binds), in eV", "methods_and_checks": ["Plane-wave PAW DFT in our DFT code, on a neutral, free-standing sheet. r²SCAN+rVV10 (in TaS₂ and NbS₂, rev-vdW-DF2) relaxed the minima and paths, which the learned potential PET-MAD-S 1.6 proposed, and the other functionals are single points at its structures. The barriers are unchecked, as we found no measured one for a metal's passage through a known opening. Against related measurements, mostly on supported sheets or bulk crystals, r²SCAN+rVV10 missed two of our marks. Taking a top under the free atom's energy plus 0.3 eV as passable, it gave 4 of 5 reported outcomes (3 of them inferred with DFT's help), but not the only one that was blocked, Au at bilayer silica. For K on graphene it gave a binding 46% (0.46 eV) stronger, and a height just over 7% lower, than those on graphite, against marks of 25% and 7%. It met our marks on 6 bond lengths in graphene's holes (1.2% off on average; 4 are EXAFS fits of N-doped carbon powders) and on adatoms' sites and magnetism (5 of 6 right, but not Co's site). The search can miss a lower path or minimum. A second one, with other random starts and twice the effort, moved 5 of 58 random cases' barriers by over 0.1 eV: one down by 0.4 eV (53%), and four up by 8 to 14%. Another learned potential led DFT to a barrier over 0.1 eV lower in 2 of 27 (by 4 to 5%), and to such a deeper minimum in 1 of 28 (by 7% of its binding). Cells about twice as large moved 10 barriers by 0.05 eV on average (1.5% of their mean, but 45% of the smallest), and their binding energies by up to 7%, though the cases that depend most on the k-mesh weren't among them. In 4 cases VASP, on the same structures, differed by up to 0.02 eV in the barrier (at most 8%) and up to 0.13 eV in the binding energy (29% of that one)."], "members": [{"member": "no defect", "r²SCAN+rVV10": 4.9, "HSE06+rVV10": 4.75, "rev-vdW-DF2": 5.29, "RPBE": 4.19}, {"member": "one S vacancy in the upper face", "r²SCAN+rVV10": 6.9, "HSE06+rVV10": 6.69, "rev-vdW-DF2": 7.09, "RPBE": 5.98}], "agreement": {"margin": 0.1, "all methods": {"on_each_member's_sign": {"agree": 2, "disagree": 0}, "on_each_pair's_order": {"agree": 1, "disagree": 0}}, "HSE06+rVV10 against r²SCAN+rVV10": {"on_each_member's_sign": {"agree": 2, "disagree": 0}, "on_each_pair's_order": {"agree": 1, "disagree": 0}, "mean_difference": -0.18, "mean_absolute_difference_as_percent_of_the_mean_size": 3.1, "mean_absolute_difference_in_changes_between_members_as_percent_of_their_mean_size": 3.0}, "rev-vdW-DF2 against r²SCAN+rVV10": {"on_each_member's_sign": {"agree": 2, "disagree": 0}, "on_each_pair's_order": {"agree": 1, "disagree": 0}, "mean_difference": 0.29, "mean_absolute_difference_as_percent_of_the_mean_size": 4.9, "mean_absolute_difference_in_changes_between_members_as_percent_of_their_mean_size": 10.0}, "RPBE against r²SCAN+rVV10": {"on_each_member's_sign": {"agree": 2, "disagree": 0}, "on_each_pair's_order": {"agree": 1, "disagree": 0}, "mean_difference": -0.815, "mean_absolute_difference_as_percent_of_the_mean_size": 13.8, "mean_absolute_difference_in_changes_between_members_as_percent_of_their_mean_size": 10.5}}}]}